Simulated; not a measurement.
{"formula": "C8H12BrN3O3S", "space_group": "P2_1", "property": "electric field gradients and quadrupole couplings", "method": {"name": "r²SCAN+rVV10", "program": "dft", "known_error": "In our tests on 74 crystals, 83 quadrupole couplings of various elements lay typically 10% from the measured ones, and within 25% four times in five, though small ones can be far off."}, "notes": ["The gradients are for atoms at rest. Vzz is the tensor's principal value of largest size. A coupling is the size of eQVzz/h, for the isotope's tabulated quadrupole moment Q (Stone, IAEA, INDC(NDS)-0833, 2021). A site's number counts its element's sites in the structure's order.", "Our tests had no ²H, and no ¹⁴N in a molecule. Where water or a CH₃, NH₃ or NH₄ group turns, a measured coupling is an average, and can be far smaller.", "The remaining notes are on the crystal's structure and ground state.", "In a crystal of molecules, the gap in r²SCAN+rVV10 was typically 35 to 45% narrower than by G₀W₀ in our tests."], "caution": "Some of these results are doubtful; see the notes after them.", "values": {"sites": {"C1": {"Vzz_1e21_V_per_m2": 2.05, "asymmetry": 0.79}, "C2": {"Vzz_1e21_V_per_m2": -1.16, "asymmetry": 0.65}, "C3": {"Vzz_1e21_V_per_m2": 2.36, "asymmetry": 0.55}, "C4": {"Vzz_1e21_V_per_m2": -3.95, "asymmetry": 0.74}, "C5": {"Vzz_1e21_V_per_m2": -3.05, "asymmetry": 0.98}, "C6": {"Vzz_1e21_V_per_m2": -4.1, "asymmetry": 0.72}, "C7": {"Vzz_1e21_V_per_m2": 4.21, "asymmetry": 0.74}, "C8": {"Vzz_1e21_V_per_m2": 3.34, "asymmetry": 0.42}, "H1": {"Vzz_1e21_V_per_m2": 2.89, "asymmetry": 0.09, "isotope": "2H", "quadrupole_coupling_size_MHz": 0.2, "highest_NQR_line_MHz": 0.155}, "H2": {"Vzz_1e21_V_per_m2": 2.81, "asymmetry": 0.0, "isotope": "2H", "quadrupole_coupling_size_MHz": 0.194, "highest_NQR_line_MHz": 0.146}, "H3": {"Vzz_1e21_V_per_m2": 2.69, "asymmetry": 0.02, "isotope": "2H", "quadrupole_coupling_size_MHz": 0.186, "highest_NQR_line_MHz": 0.14}, "H4": {"Vzz_1e21_V_per_m2": 2.8, "asymmetry": 0.05, "isotope": "2H", "quadrupole_coupling_size_MHz": 0.193, "highest_NQR_line_MHz": 0.147}, "H5": {"Vzz_1e21_V_per_m2": 2.59, "asymmetry": 0.22, "isotope": "2H", "quadrupole_coupling_size_MHz": 0.179, "highest_NQR_line_MHz": 0.144}, "H6": {"Vzz_1e21_V_per_m2": 3.51, "asymmetry": 0.16, "isotope": "2H", "quadrupole_coupling_size_MHz": 0.242, "highest_NQR_line_MHz": 0.191}, "H7": {"Vzz_1e21_V_per_m2": 3.35, "asymmetry": 0.17, "isotope": "2H", "quadrupole_coupling_size_MHz": 0.232, "highest_NQR_line_MHz": 0.183}, "H8": {"Vzz_1e21_V_per_m2": 2.45, "asymmetry": 0.05, "isotope": "2H", "quadrupole_coupling_size_MHz": 0.169, "highest_NQR_line_MHz": 0.129}, "H9": {"Vzz_1e21_V_per_m2": 2.65, "asymmetry": 0.06, "isotope": "2H", "quadrupole_coupling_size_MHz": 0.183, "highest_NQR_line_MHz": 0.14}, "H10": {"Vzz_1e21_V_per_m2": 2.62, "asymmetry": 0.07, "isotope": "2H", "quadrupole_coupling_size_MHz": 0.181, "highest_NQR_line_MHz": 0.139}, "H11": {"Vzz_1e21_V_per_m2": 3.32, "asymmetry": 0.15, "isotope": "2H", "quadrupole_coupling_size_MHz": 0.229, "highest_NQR_line_MHz": 0.181}, "H12": {"Vzz_1e21_V_per_m2": 2.48, "asymmetry": 0.05, "isotope": "2H", "quadrupole_coupling_size_MHz": 0.171, "highest_NQR_line_MHz": 0.131}, "O1": {"Vzz_1e21_V_per_m2": -13.4, "asymmetry": 0.61, "isotope": "17O", "quadrupole_coupling_size_MHz": 8.27, "highest_NQR_line_MHz": 2.33}, "O2": {"Vzz_1e21_V_per_m2": 18.5, "asymmetry": 0.96, "isotope": "17O", "quadrupole_coupling_size_MHz": 11.5, "highest_NQR_line_MHz": 3.05}, "O3": {"Vzz_1e21_V_per_m2": 16.5, "asymmetry": 0.97, "isotope": "17O", "quadrupole_coupling_size_MHz": 10.2, "highest_NQR_line_MHz": 2.72}, "N1": {"Vzz_1e21_V_per_m2": -6.53, "asymmetry": 0.08, "isotope": "14N", "quadrupole_coupling_size_MHz": 3.23, "highest_NQR_line_MHz": 2.49}, "N2": {"Vzz_1e21_V_per_m2": -6.22, "asymmetry": 0.54, "isotope": "14N", "quadrupole_coupling_size_MHz": 3.07, "highest_NQR_line_MHz": 2.72}, "N3": {"Vzz_1e21_V_per_m2": -6.12, "asymmetry": 0.42, "isotope": "14N", "quadrupole_coupling_size_MHz": 3.03, "highest_NQR_line_MHz": 2.59}, "S": {"Vzz_1e21_V_per_m2": -26.1, "asymmetry": 0.54, "isotope": "33S", "quadrupole_coupling_size_MHz": 43.9, "highest_NQR_line_MHz": 23.0}, "Br": {"Vzz_1e21_V_per_m2": 3.88, "asymmetry": 0.65, "Vzz_axis": "at 12° to the line to its nearest atom, an H", "isotope": "79Br", "quadrupole_coupling_size_MHz": 28.9, "highest_NQR_line_MHz": 15.4}}}, "structure": {"cell": {"a": 5.515, "b": 12.191, "c": 8.327, "beta": 104.14}, "sites": [["C", "2a", 0.0034, 0, 0.1725], ["C", "2a", 0.0261, 0.228, 0.1352], ["C", "2a", 0.1009, 0.4895, 0.4781], ["C", "2a", 0.1217, 0.6815, 0.7753], ["C", "2a", 0.1695, 0.158, 0.0596], ["C", "2a", 0.2764, 0.5203, 0.6437], ["C", "2a", 0.3949, 0.6356, 0.4473], ["C", "2a", 0.4793, 0.7532, 0.4405], ["H", "2a", 0.0334, 0.3158, 0.1203], ["H", "2a", 0.0784, 0.9581, 0.5099], ["H", "2a", 0.1907, 0.4294, 0.4142], ["H", "2a", 0.2425, 0.7301, 0.7189], ["H", "2a", 0.2386, -0.0037, 0.0147], ["H", "2a", 0.2751, 0.8183, 0.2365], ["H", "2a", 0.3504, 0.2747, 0.9618], ["H", "2a", 0.3699, 0.4484, 0.7091], ["H", "2a", 0.3199, 0.2565, 0.5025], ["H", "2a", 0.3836, 0.8077, 0.51], ["H", "2a", 0.414, 0.1393, 0.9147], ["H", "2a", 0.4906, 0.5832, 0.3753], ["O", "2a", 0.0029, 0.9005, 0.1957], ["O", "2a", 0.4531, 0.5958, 0.6159], ["O", "2a", 0.4414, 0.7857, 0.2729], ["N", "2a", 0.1325, 0.5712, 0.7548], ["N", "2a", 0.1408, 0.048, 0.0755], ["N", "2a", 0.3265, 0.1929, 0.9753], ["S", "2a", 0.0615, 0.6168, 0.3646], ["Br", "2a", 0.4824, 0.9388, 0.8545]], "relaxed_in": "r²SCAN+rVV10", "starting_structure": "a measured one from the Crystallography Open Database"}, "ground_state": {"method": "r²SCAN+rVV10", "program": "dft", "energy_above_hull_meV_per_atom": 202, "magnetic_order": "none"}, "notes_on_the_results": {"notes": ["By Löwdin's projections, Br's p orbital along the axis of Vzz holds 1.87 electrons, and the two across it 1.92 each on average. These counts move charge from anions to cations, so they compare only between sites with like neighbours, and to about 0.03 electron. In our tests an imbalance of under 0.2 electron followed the gradient poorly.", "Where the asymmetry is near 1, Vzz's sign and axis say little."]}, "run_times": {"this_property": ["r²SCAN+rVV10 single point with electric field gradients (56 atoms, 90 k-points): 32 s on 16 vCPUs (AMD EPYC).", "r²SCAN+rVV10 single point (56 atoms, 90 k-points): 45 s on 16 vCPUs (AMD EPYC).", "Together these used 21 vCPU-minutes."]}}